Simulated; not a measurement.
{"formula": "C17H16Br2N2", "space_group": "P2_1", "property": "effective masses", "method": {"name": "r²SCAN+rVV10 without spin–orbit coupling or phonons, as the bare bands' conductivity masses, averaged over each edge's carriers at 300 K", "program": "The DFT code and BoltzTraP2 26.3.1"}, "notes": ["A carrier's mass is the harmonic mean over directions.", "The distance to the next band is the least at one k-point, among the states within 0.1 eV of the edge.", "A density-of-states mass gives the effective density of states at 300 K, and can lie under the conductivity mass where a band isn't parabolic.", "Coordinates of k are in the reciprocal axes of the conventional cell.", "The remaining notes are on the crystal's structure and ground state.", "In a crystal of molecules, the gap in r²SCAN+rVV10 was typically 35 to 45% narrower than by G₀W₀ in our tests."], "caution": "Some of these results are doubtful; see the notes after them.", "values": {"electron_mass_mₑ": 2.9, "electron_masses_by_direction_mₑ": {"at 8° from the normal to the bc plane": 1.6, "along b": 3.9, "at 8° from c": 6.0}, "electron_density_of_states_mass_mₑ": 2.8, "effective_density_of_conduction_states_at_300_K_per_cm3": 1.2e+20, "conduction_bottom_at": "Γ", "distance_to_the_next_conduction_band_eV": 0.0, "hole_mass_mₑ": 9.4, "hole_masses_by_direction_mₑ": {"at 5° from a": 4.1, "along b": 24, "at 5° from the normal to the ab plane": 33}, "hole_density_of_states_mass_mₑ": 8.4, "effective_density_of_valence_states_at_300_K_per_cm3": 6.1e+20, "valence_top_at": "zone-boundary point k = (0, 0, 0.5)", "distance_to_the_next_valence_band_eV": 0.0}, "structure": {"cell": {"a": 7.613, "b": 8.228, "c": 11.872, "beta": 96.67}, "sites": [["C", "2a", 0.0325, 0, 0.4385], ["C", "2a", 0.0078, 0.4632, 0.4531], ["C", "2a", 0.0414, 0.5259, 0.7723], ["C", "2a", 0.0886, 0.4748, 0.6571], ["C", "2a", 0.1262, 0.9804, 0.649], ["C", "2a", 0.1756, 0.4011, 0.4422], ["C", "2a", 0.2534, 0.4031, 0.6468], ["C", "2a", 0.2738, 0.7987, 0.9036], ["C", "2a", 0.2795, 0.3589, 0.8455], ["C", "2a", 0.2935, 0.3688, 0.5372], ["C", "2a", 0.3118, 0.6459, 0.8606], ["C", "2a", 0.3415, 0.5591, 0.1623], ["C", "2a", 0.3863, 0.9303, 0.8996], ["C", "2a", 0.4119, 0.2606, 0.185], ["C", "2a", 0.4549, 0.414, 0.1474], ["C", "2a", 0.4743, 0.6288, 0.8167], ["C", "2a", 0.4767, 0.9688, 0.2336], ["H", "2a", -0.0059, 0.6513, 0.768], ["H", "2a", 0.0637, 0.0125, 0.7243], ["H", "2a", 0.0664, 0.9505, 0.2029], ["H", "2a", 0.1612, 0.0513, 0.4284], ["H", "2a", 0.1958, 0.8652, 0.6671], ["H", "2a", 0.2263, 0.0713, 0.6366], ["H", "2a", 0.1788, 0.2637, 0.8381], ["H", "2a", 0.2128, 0.3738, 0.359], ["H", "2a", 0.202, 0.5269, 0.1571], ["H", "2a", 0.2879, 0.2431, 0.2201], ["H", "2a", 0.3567, 0.6503, 0.0975], ["H", "2a", 0.3498, 0.0463, 0.9331], ["H", "2a", 0.3764, 0.3348, 0.9187], ["H", "2a", 0.3757, 0.9068, 0.1756], ["H", "2a", 0.3814, 0.6152, 0.2449], ["H", "2a", 0.42, 0.9907, 0.3126], ["N", "2a", 0.1918, 0.5137, 0.8615], ["N", "2a", 0.3706, 0.3603, 0.7442], ["Br", "2a", 0.0597, 0.8353, 0.9681], ["Br", "2a", 0.4902, 0.7626, 0.4839]], "relaxed_in": "r²SCAN+rVV10", "starting_structure": "a measured one from the Crystallography Open Database"}, "ground_state": {"method": "r²SCAN+rVV10", "program": "dft", "energy_above_hull_meV_per_atom": 253, "magnetic_order": "none"}, "notes_on_the_results": {"on_the_method": {"known_error": "We have no test on crystals of molecules or on bands as narrow as its holes', whose masses depend strongly on the functional, and whose real carriers often hop as small polarons."}}, "run_times": {"this_property": ["r²SCAN+rVV10 single point with band energies, 5 runs (74 atoms, 12 k-points): from 47 s (bands at 25 k-points) to 3.8 min (bands at 320 k-points) on 16 vCPUs, summing to 9.6 min.", "BoltzTraP2, band interpolation and Boltzmann transport (74 atoms, 8 bands, 239 irreducible k-points): 3 s on 4 vCPUs (AMD EPYC).", "Together these used 2.6 vCPU-hours."]}}